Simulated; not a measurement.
{"formula": "NiRh2Te2", "space_group": "Ibam", "property": "band gap", "method": {"name": "HSE06, without phonons or spin–orbit coupling, but for the values that name the coupling", "program": "dft", "known_error": "In our tests HSE06 closed several narrow gaps, of up to 0.3 eV, and an optical one of 0.75 eV. A zero can also be false where the real crystal has a lower symmetry."}, "notes": ["The calculation keeps the crystal's symmetry, so it could miss a gap that needs orbitals or charges to order, or atoms to pair."], "structure": {"cell": {"a": 6.337, "b": 10.803, "c": 5.075}, "sites": [["Ni", "4a", 0, 0, 0.25], ["Rh", "8j", 0.1345, 0.3916, 0], ["Te", "8j", 0.2346, 0.1464, 0]], "relaxed_in": "r²SCAN", "starting_structure": "a calculated one from the Open Quantum Materials Database"}, "values": {"band_gap_eV": 0.0, "band_gap_with_spin_orbit_eV": 0.0}, "ground_state": {"method": "r²SCAN", "program": "dft", "energy_above_hull_meV_per_atom": 32, "band_gap_eV": 0.0, "band_gap_with_spin_orbit_eV": 0.0, "magnetic_order": "none"}, "notes_on_the_results": {"notes": ["When HSE06 is made self-consistent with spin–orbit coupling, there is still no gap."]}, "run_times": {"this_property": ["HSE06 single point with band energies (10 atoms, 135 k-points, bands at 12 k-points): 41 s on 16 vCPUs (AMD EPYC).", "HSE06 single point (10 atoms, 135 k-points): 37 s on 16 vCPUs (AMD EPYC).", "r²SCAN+SOC single point with band energies (10 atoms, 147 k-points, with a search for the band edges over many further k-points): 23 s on 16 vCPUs (AMD EPYC).", "HSE06+SOC single point with band energies (10 atoms, 135 k-points, bands at 5 k-points): 3.7 min on 32 vCPUs (AMD EPYC).", "Together these used 2.4 vCPU-hours."]}}